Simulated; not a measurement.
{"formula": "YCo5P2", "space_group": "Immm", "property": "electric field gradients and quadrupole couplings", "method": {"name": "r²SCAN", "program": "dft", "known_error": "In our tests on 74 crystals, none a known magnet or with a U, 83 quadrupole couplings lay typically 10% from the measured ones, but small ones can be far off, and in four salts with nearly degenerate d orbitals Fe's Mössbauer splittings were mostly 1.6 to 3 times too large."}, "notes": ["The gradients are for atoms at rest. Vzz is the tensor's principal value of largest size. A coupling is the size of eQVzz/h, for the isotope's tabulated quadrupole moment Q (Stone, IAEA, INDC(NDS)-0833, 2021). A site's number counts its element's sites in the structure's order.", "The gradients are those of the magnetic state, whose order, uneven filling of the orbitals or slight distortion can give a site a gradient or an asymmetry that the structure's symmetry forbids. Where it makes a site's atoms differ, the largest is given. An NQR line leaves out the hyperfine field of that order, which would split it.", "The remaining notes are on the crystal's structure and ground state.", "r²SCAN puts the magnetic metals Cr, Fe and Co too low in energy beside many of their compounds, so one that has been made can seem unstable, most of all where that element is among its competing phases.", "r²SCAN can give a metal moments that are too large, or that the real one lacks, and can choose the wrong order."], "caution": "Some of these results are doubtful; see the notes after them.", "values": {"sites": {"Y": {"Vzz_1e21_V_per_m2": 3.91, "asymmetry": 0.6}, "Co1": {"Vzz_1e21_V_per_m2": 1.46, "asymmetry": 0.39, "Vzz_axis": "at 90° to its shortest bond (to P)", "isotope": "59Co", "quadrupole_coupling_size_MHz": 14.8, "highest_NQR_line_MHz": 3.13}, "Co2": {"Vzz_1e21_V_per_m2": -3.33, "asymmetry": 0.6, "Vzz_axis": "towards a neighbouring P", "isotope": "59Co", "quadrupole_coupling_size_MHz": 33.8, "highest_NQR_line_MHz": 6.96}, "P": {"Vzz_1e21_V_per_m2": 3.12, "asymmetry": 0.31}}}, "structure": {"cell": {"a": 3.626, "b": 6.342, "c": 8.689}, "sites": [["Y", "2a", 0, 0, 0], ["Co", "2d", 0.5, 0, 0.5], ["Co", "8l", 0, 0.1888, 0.3521], ["P", "4j", 0.5, 0, 0.2553]], "relaxed_in": "r²SCAN", "starting_structure": "a calculated one from the Alexandria database"}, "ground_state": {"method": "r²SCAN", "program": "dft", "energy_above_hull_meV_per_atom": 134, "magnetic_order": "antiferromagnetic"}, "notes_on_the_results": {"notes": ["By Löwdin's projections, Co1's d orbitals hold 7.99 electrons, and dxy + dx²−y² − (dxz + dyz)/2 − dz² is −0.15, with z along the axis of Vzz; Co2's d orbitals hold 7.91 electrons, and dxy + dx²−y² − (dxz + dyz)/2 − dz² is 0.00, with z along the axis of Vzz. These counts move charge from anions to cations, so they compare only between sites with like neighbours, and to about 0.03 electron. A positive imbalance makes Vzz more positive, but uneven p orbitals, which aren't counted, often outweigh it.", "At Y and P, a coarser mesh of k-points may change the gradient by up to a quarter, or by 0.04 × 10²¹ V/m² where it is small."]}, "run_times": {"this_property": ["r²SCAN single point with electric field gradients, 2 runs (16 atoms, spin-polarised): 61 s (504 k-points) and 2.5 min (972 k-points) on 16 vCPUs (Intel Xeon).", "r²SCAN single point (16 atoms, 576 k-points, spin-polarised): 1.8 min on 16 vCPUs (Intel Xeon).", "Together these used 85 vCPU-minutes."]}}